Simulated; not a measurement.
{"material": "amorphous Ti₀.₈Ho₀.₂O₁.₉ on Si", "family": "amorphous insulators on silicon, germanium and other cubic channels", "design": {"channel": "Si", "host": "Ti", "guest": "Ho", "share": 0.2, "nitrogen": 0}, "what": "one periodic stack of amorphous Ti₀.₈Ho₀.₂O₁.₉ and Si(001), with two interfaces", "formula": "Ho8Ti32O92Si88", "method": "A stack is periodic, with two abrupt interfaces on Si(001), and has no native oxide, interlayer, hydrogen or fixed charge. The insulator has just enough extra anions to take the electrons of the faces' cut bonds. The insulator was melted and quenched between the faces by the learned potential PET-MAD, with every mass set to 25 u, under restraints that keep the channel whole, its back bonds free of anions, the anions apart and the film unpolarised. Then r²SCAN relaxed it for up to about eight steps at one k-point, with the channel's inner planes held, and lined up the two sides by the potentials at their atoms. The insulator's edges are medians over 6 cells of the glass alone, which PET-MAD quenched and r²SCAN relaxed. They are from PBE0 with 1/ε∞ of exact exchange, in one snapshot of PET-MAD's zero-point and 300 K vibrations. The channel's edges are HSE06's at r²SCAN's lattice, with the valence edge raised as spin–orbit coupling raises r²SCAN's. The code is our DFT code, but for the channel's lattice and spin–orbit shift and the glass's ε∞, which are VASP's.", "check_against_measurements": {"summary": "This method failed its check, against internal photoemission from one group on 12 channels and photoemission from seven groups on silicon. Between channels, a change in the insulator's conduction edge over the channel's valence edge was 0.68 eV off (root mean square), where 0.5 was allowed and predicting no change gives 0.70. A change of insulator was 0.69 eV off for electrons, against 0.64, and 0.87 for holes, against 0.92. Without silica, both were about twice as far off as predicting no change. Against internal photoemission, the conduction edges of insulators other than silica lay 0.5 eV too low on silicon, on average, and 0.5 eV too high on germanium. Barriers for holes were 0.7 eV too high on average, and Al₂O₃'s and HfO₂'s on silicon 0.9 to 2.3 eV too high. Nine of the alloy channels weren't compared, SiGe among them. The channel's gap, which the barrier for electrons subtracts, is unchecked, as are the density, the permittivity and the bonds.", "properties": {}}, "known_limit": "Where our DFT code holds a lanthanide's 4f shell in the core, it uses pslibrary's PAW files with an added f projector. That projector was set by agreement with VASP, so a repeat in VASP isn't wholly independent.", "caveats": ["The potential feels no long-range field, and it sets where the ions near the interface end up, and so the interface's dipole. Melting eight pairs again in r²SCAN moved their mean barriers by up to 0.7 eV, and the standard errors leave that out.", "A stack has a gap if r²SCAN gives it over 0.3 eV at its one k-point. The others are averaged in, and the mean is unsound if they are the majority.", "The learned potential treated Ho as Y. DFT has Ho with its 4f shell in the core, so the edges leave out any 4f levels.", "By our own rule, a cell is partly crystallised if its cations' strongest Bragg peak is over half a perfect crystal's. Glassy ones have 0.15 to 0.4 of it, and some lie between.", "The hybrid's gaps of these glasses can miss those of real films by about 2 eV either way. Silica's is 9.9 eV against a measured 8.9 (Afanas'ev and Stesmans, 2000)."], "against_photoemission": "This very pair wasn't compared. In the check's TiO₂ on Si, the barrier for holes is 1.13 eV above one group's measured value. This design may miss by another amount.", "this_stack": {"electron_barrier_ev": null, "hole_barrier_ev": null, "r2scan_gap_at_one_k_point_ev": 0.078}, "mean_of_all_stacks": {"electron_barrier_ev": null, "hole_barrier_ev": null, "percent_with_a_gap": 20.0}, "partly_crystallised": false, "strongest_bragg_peak_of_the_cations": 0.276, "mean_atom_of_the_channel_faces": {"bonds_to_insulator_anions": 2.0, "bonds_to_insulator_cations": 0.0, "bonds_along_the_face": 0.0, "share_with_under_four_bonds": 0.0}, "largest_force_left_ev_angstrom": 0.12, "quench_ps": 14.4, "structure_from_learned_potential": {"lattice_angstrom": [[10.88, 0.0, 0.0], [0.0, 10.88, 0.0], [0.0, 0.0, 30.506]], "sites_fractional": [["Si", 0.9719, 0.9774, 0.4481], ["Si", 0.2655, 0.2787, 0.4447], ["Si", 0.0252, 0.5214, 0.4502], ["Si", 0.2217, 0.7396, 0.4501], ["Si", 0.5214, 0.0214, 0.4461], ["Si", 0.723, 0.233, 0.4497], ["Si", 0.479, 0.4738, 0.4456], ["Si", 0.7613, 0.7777, 0.4471], ["Si", 0.1245, 0.3842, 0.4007], ["Si", 0.3717, 0.1261, 0.4034], ["Si", 0.1175, 0.8753, 0.4025], ["Si", 0.3735, 0.6316, 0.406], ["Si", 0.6225, 0.3711, 0.4011], ["Si", 0.8712, 0.1285, 0.4047], ["Si", 0.6261, 0.8814, 0.4], ["Si", 0.8729, 0.6252, 0.4062], ["Si", 0.9994, 0.2507, 0.3586], ["Si", 0.2478, 0.9994, 0.3585], ["Si", 0.9959, 0.7469, 0.3578], ["Si", 0.2538, 0.5061, 0.3572], ["Si", 0.4973, 0.2474, 0.3566], ["Si", 0.7531, 0.0046, 0.3565], ["Si", 0.4993, 0.7505, 0.3584], ["Si", 0.7505, 0.5008, 0.3589], ["Si", 0.125, 0.125, 0.3121], ["Si", 0.375, 0.375, 0.3121], ["Si", 0.125, 0.625, 0.3121], ["Si", 0.375, 0.875, 0.3121], ["Si", 0.625, 0.125, 0.3121], ["Si", 0.875, 0.375, 0.3121], ["Si", 0.625, 0.625, 0.3121], ["Si", 0.875, 0.875, 0.3121], ["Si", 0.0, 0.0, 0.2675], ["Si", 0.25, 0.25, 0.2675], ["Si", 0.0, 0.5, 0.2675], ["Si", 0.25, 0.75, 0.2675], ["Si", 0.5, 0.0, 0.2675], ["Si", 0.75, 0.25, 0.2675], ["Si", 0.5, 0.5, 0.2675], ["Si", 0.75, 0.75, 0.2675], ["Si", 0.125, 0.375, 0.2229], ["Si", 0.375, 0.125, 0.2229], ["Si", 0.125, 0.875, 0.2229], ["Si", 0.375, 0.625, 0.2229], ["Si", 0.625, 0.375, 0.2229], ["Si", 0.875, 0.125, 0.2229], ["Si", 0.625, 0.875, 0.2229], ["Si", 0.875, 0.625, 0.2229], ["Si", 0.0, 0.25, 0.1783], ["Si", 0.25, 0.0, 0.1783], ["Si", 0.0, 0.75, 0.1783], ["Si", 0.25, 0.5, 0.1783], ["Si", 0.5, 0.25, 0.1783], ["Si", 0.75, 0.0, 0.1783], ["Si", 0.5, 0.75, 0.1783], ["Si", 0.75, 0.5, 0.1783], ["Si", 0.125, 0.125, 0.1337], ["Si", 0.375, 0.375, 0.1337], ["Si", 0.125, 0.625, 0.1337], ["Si", 0.375, 0.875, 0.1337], ["Si", 0.625, 0.125, 0.1337], ["Si", 0.875, 0.375, 0.1337], ["Si", 0.625, 0.625, 0.1337], ["Si", 0.875, 0.875, 0.1337], ["Si", 0.0026, 0.9963, 0.0877], ["Si", 0.2526, 0.248, 0.0867], ["Si", 0.0029, 0.4982, 0.0902], ["Si", 0.2422, 0.7569, 0.089], ["Si", 0.4955, 0.002, 0.0882], ["Si", 0.7447, 0.2557, 0.0903], ["Si", 0.5005, 0.4986, 0.0878], ["Si", 0.7528, 0.7466, 0.0886], ["Si", 0.1273, 0.3776, 0.0445], ["Si", 0.3723, 0.1229, 0.0383], ["Si", 0.1181, 0.8713, 0.0374], ["Si", 0.3697, 0.6295, 0.0488], ["Si", 0.6239, 0.3737, 0.0408], ["Si", 0.8721, 0.1281, 0.0499], ["Si", 0.622, 0.8701, 0.047], ["Si", 0.8806, 0.6191, 0.0446], ["Si", 0.9799, 0.2648, 0.0051], ["Si", 0.269, 0.9709, 0.9925], ["Si", 0.0156, 0.7127, 0.9931], ["Si", 0.2381, 0.5233, 0.0021], ["Si", 0.5309, 0.2198, 0.9957], ["Si", 0.7356, 0.0133, 0.0077], ["Si", 0.4779, 0.7635, 0.0032], ["Si", 0.7796, 0.4751, 0.9995], ["O", 0.4507, 0.0103, 0.6723], ["Ho", 0.8365, 0.0726, 0.8189], ["O", 0.5831, 0.5642, 0.5898], ["O", 0.3137, 0.8854, 0.8132], ["O", 0.9914, 0.03, 0.903], ["O", 0.4404, 0.1987, 0.6192], ["O", 0.4285, 0.7562, 0.6714], ["Ti", 0.8936, 0.819, 0.7392], ["O", 0.125, 0.6301, 0.4622], ["O", 0.0438, 0.567, 0.8619], ["O", 0.3377, 0.4775, 0.7518], ["O", 0.6887, 0.7816, 0.905], ["O", 0.8568, 0.8799, 0.854], ["O", 0.2848, 0.7068, 0.7357], ["O", 0.2552, 0.2406, 0.9313], ["O", 0.7636, 0.4507, 0.7618], ["Ti", 0.2006, 0.7924, 0.7805], ["Ti", 0.6751, 0.3012, 0.7747], ["O", 0.5056, 0.3296, 0.7813], ["Ho", 0.3982, 0.6087, 0.6081], ["O", 0.6825, 0.0006, 0.6725], ["Ti", 0.8449, 0.9596, 0.9106], ["Ti", 0.5484, 0.8773, 0.693], ["O", 0.2085, 0.345, 0.8061], ["O", 0.606, 0.145, 0.7417], ["O", 0.2272, 0.9918, 0.9407], ["O", 0.7685, 0.2902, 0.4948], ["Ho", 0.5529, 0.1478, 0.8759], ["O", 0.4482, 0.958, 0.8799], ["Ti", 0.1858, 0.4052, 0.7388], ["O", 0.5083, 0.8877, 0.7487], ["O", 0.7063, 0.5298, 0.6672], ["O", 0.9393, 0.8752, 0.6874], ["O", 0.6888, 0.7769, 0.6094], ["Ti", 0.9334, 0.3506, 0.7516], ["Ti", 0.715, 0.6165, 0.7209], ["O", 0.6338, 0.1109, 0.9883], ["O", 0.9969, 0.2121, 0.5653], ["Ti", 0.2552, 0.8103, 0.6825], ["O", 0.2186, 0.0851, 0.5663], ["O", 0.222, 0.0742, 0.8611], ["O", 0.0615, 0.5073, 0.7465], ["Ti", 0.6079, 0.6248, 0.5273], ["O", 0.878, 0.4754, 0.6131], ["O", 0.7891, 0.2556, 0.604], ["O", 0.4656, 0.0918, 0.8108], ["Ti", 0.1031, 0.4034, 0.8505], ["O", 0.3292, 0.4672, 0.966], ["O", 0.9405, 0.7313, 0.9463], ["Ti", 0.7173, 0.7915, 0.8362], ["O", 0.6785, 0.7337, 0.4886], ["O", 0.7471, 0.0781, 0.892], ["O", 0.7707, 0.5784, 0.5471], ["O", 0.4215, 0.4968, 0.6678], ["Ti", 0.1216, 0.1338, 0.9163], ["O", 0.305, 0.4298, 0.5985], ["Ho", 0.0166, 0.5675, 0.6673], ["O", 0.4724, 0.9592, 0.4915], ["O", 0.2149, 0.9563, 0.6517], ["Ti", 0.7765, 0.0958, 0.709], ["O", 0.4926, 0.5549, 0.8819], ["Ti", 0.4924, 0.9165, 0.8103], ["Ti", 0.3906, 0.8617, 0.5295], ["Ti", 0.9022, 0.1375, 0.6103], ["O", 0.2476, 0.4675, 0.8807], ["O", 0.6215, 0.1252, 0.4607], ["O", 0.8786, 0.3658, 0.9876], ["Ti", 0.7485, 0.6138, 0.606], ["O", 0.3801, 0.8714, 0.9897], ["O", 0.5229, 0.6964, 0.9595], ["Ti", 0.4997, 0.7053, 0.8985], ["O", 0.3723, 0.3756, 0.4601], ["O", 0.1319, 0.6186, 0.9816], ["O", 0.9868, 0.4574, 0.495], ["O", 0.434, 0.3088, 0.8671], ["Ti", 0.5298, 0.1649, 0.6682], ["O", 0.6586, 0.9534, 0.8201], ["Ti", 0.2852, 0.9174, 0.8785], ["O", 0.685, 0.2541, 0.6786], ["Ti", 0.3109, 0.0601, 0.616], ["O", 0.0336, 0.0295, 0.4932], ["O", 0.073, 0.253, 0.8714], ["O", 0.1843, 0.6902, 0.653], ["O", 0.8677, 0.876, 0.4632], ["O", 0.8645, 0.979, 0.6023], ["O", 0.1399, 0.8142, 0.862], ["Ho", 0.9219, 0.596, 0.8018], ["O", 0.1818, 0.901, 0.7319], ["Ho", 0.3926, 0.4663, 0.8247], ["O", 0.0228, 0.7739, 0.778], ["O", 0.7012, 0.7767, 0.6963], ["Ho", 0.1256, 0.0837, 0.7039], ["O", 0.2524, 0.6403, 0.8159], ["O", 0.9202, 0.1293, 0.6729], ["O", 0.8954, 0.7048, 0.6295], ["Ti", 0.7849, 0.3758, 0.6535], ["O", 0.5412, 0.7617, 0.8368], ["O", 0.2711, 0.139, 0.7612], ["Ti", 0.1918, 0.6605, 0.87], ["O", 0.3301, 0.7448, 0.8997], ["O", 0.1977, 0.2341, 0.4895], ["O", 0.1882, 0.423, 0.679], ["Ho", 0.8682, 0.3873, 0.5431], ["Ti", 0.8153, 0.85, 0.639], ["O", 0.0366, 0.0843, 0.7967], ["O", 0.7511, 0.5433, 0.9529], ["Ti", 0.4113, 0.5918, 0.7163], ["Ti", 0.1119, 0.1415, 0.5273], ["O", 0.3807, 0.9251, 0.584], ["O", 0.8227, 0.9803, 0.7512], ["O", 0.556, 0.6051, 0.7437], ["O", 0.8293, 0.2154, 0.7563], ["O", 0.6972, 0.2376, 0.8271], ["Ti", 0.8038, 0.6639, 0.9162], ["O", 0.0759, 0.2662, 0.7385], ["O", 0.2598, 0.8062, 0.4963], ["O", 0.2204, 0.1906, 0.6496], ["O", 0.461, 0.7141, 0.5431], ["O", 0.8002, 0.627, 0.8588], ["Ti", 0.3595, 0.3555, 0.9199], ["Ti", 0.1698, 0.1596, 0.8116], ["O", 0.5454, 0.5109, 0.492], ["O", 0.4202, 0.2531, 0.7003], ["O", 0.501, 0.2612, 0.9456], ["O", 0.8889, 0.6441, 0.7204], ["O", 0.9616, 0.3917, 0.8097], ["O", 0.0415, 0.1897, 0.9655], ["Ti", 0.4435, 0.1832, 0.7606], ["Ti", 0.3163, 0.3422, 0.6458], ["O", 0.7675, 0.7308, 0.781], ["O", 0.9101, 0.3925, 0.6907], ["O", 0.8145, 0.9458, 0.9702]]}, "structure_after_r2scan": {"lattice_angstrom": [[10.88, 0.0, 0.0], [0.0, 10.88, 0.0], [0.0, 0.0, 30.506]], "sites_fractional": [["Si", 0.9777, 0.9748, 0.4474], ["Si", 0.2696, 0.2769, 0.444], ["Si", 0.0306, 0.5197, 0.4494], ["Si", 0.2278, 0.7358, 0.4487], ["Si", 0.5266, 0.0199, 0.4453], ["Si", 0.7272, 0.231, 0.4484], ["Si", 0.4822, 0.4714, 0.4436], ["Si", 0.7668, 0.7767, 0.4453], ["Si", 0.1273, 0.3818, 0.4004], ["Si", 0.3741, 0.1233, 0.4036], ["Si", 0.1223, 0.8733, 0.4023], ["Si", 0.3773, 0.6295, 0.4051], ["Si", 0.6262, 0.3693, 0.4003], ["Si", 0.8759, 0.127, 0.4048], ["Si", 0.629, 0.8801, 0.3994], ["Si", 0.8766, 0.6228, 0.4061], ["Si", 0.0006, 0.2507, 0.3582], ["Si", 0.2489, 0.9994, 0.358], ["Si", 0.9974, 0.7469, 0.3577], ["Si", 0.2545, 0.5052, 0.3569], ["Si", 0.4979, 0.2469, 0.3565], ["Si", 0.7549, 0.0052, 0.3563], ["Si", 0.5007, 0.7508, 0.3578], ["Si", 0.7518, 0.5011, 0.3583], ["Si", 0.125, 0.125, 0.3121], ["Si", 0.375, 0.375, 0.3121], ["Si", 0.125, 0.625, 0.3121], ["Si", 0.375, 0.875, 0.3121], ["Si", 0.625, 0.125, 0.3121], ["Si", 0.875, 0.375, 0.3121], ["Si", 0.625, 0.625, 0.3121], ["Si", 0.875, 0.875, 0.3121], ["Si", 0.0, 0.0, 0.2675], ["Si", 0.25, 0.25, 0.2675], ["Si", 0.0, 0.5, 0.2675], ["Si", 0.25, 0.75, 0.2675], ["Si", 0.5, 0.0, 0.2675], ["Si", 0.75, 0.25, 0.2675], ["Si", 0.5, 0.5, 0.2675], ["Si", 0.75, 0.75, 0.2675], ["Si", 0.125, 0.375, 0.2229], ["Si", 0.375, 0.125, 0.2229], ["Si", 0.125, 0.875, 0.2229], ["Si", 0.375, 0.625, 0.2229], ["Si", 0.625, 0.375, 0.2229], ["Si", 0.875, 0.125, 0.2229], ["Si", 0.625, 0.875, 0.2229], ["Si", 0.875, 0.625, 0.2229], ["Si", 0.0, 0.25, 0.1783], ["Si", 0.25, 0.0, 0.1783], ["Si", 0.0, 0.75, 0.1783], ["Si", 0.25, 0.5, 0.1783], ["Si", 0.5, 0.25, 0.1783], ["Si", 0.75, 0.0, 0.1783], ["Si", 0.5, 0.75, 0.1783], ["Si", 0.75, 0.5, 0.1783], ["Si", 0.125, 0.125, 0.1337], ["Si", 0.375, 0.375, 0.1337], ["Si", 0.125, 0.625, 0.1337], ["Si", 0.375, 0.875, 0.1337], ["Si", 0.625, 0.125, 0.1337], ["Si", 0.875, 0.375, 0.1337], ["Si", 0.625, 0.625, 0.1337], ["Si", 0.875, 0.875, 0.1337], ["Si", 0.0023, 0.9967, 0.0876], ["Si", 0.2529, 0.2477, 0.0866], ["Si", 0.0031, 0.4975, 0.0898], ["Si", 0.2426, 0.7566, 0.0888], ["Si", 0.4965, 0.0007, 0.088], ["Si", 0.7451, 0.2558, 0.0902], ["Si", 0.5006, 0.4989, 0.0876], ["Si", 0.7525, 0.7467, 0.0883], ["Si", 0.1275, 0.3766, 0.0436], ["Si", 0.3727, 0.1216, 0.0379], ["Si", 0.1168, 0.8709, 0.0367], ["Si", 0.3706, 0.6305, 0.0479], ["Si", 0.6241, 0.3736, 0.0399], ["Si", 0.8722, 0.1285, 0.0495], ["Si", 0.6233, 0.8708, 0.0457], ["Si", 0.8792, 0.618, 0.0438], ["Si", 0.9789, 0.2648, 0.0046], ["Si", 0.2691, 0.9698, 0.9926], ["Si", 0.016, 0.7109, 0.9933], ["Si", 0.2369, 0.5248, 0.0022], ["Si", 0.5322, 0.2171, 0.996], ["Si", 0.7369, 0.0152, 0.007], ["Si", 0.4772, 0.7662, 0.0025], ["Si", 0.781, 0.4728, 0.9986], ["O", 0.4568, 0.0068, 0.6683], ["Ho", 0.8476, 0.0739, 0.8209], ["O", 0.5998, 0.5528, 0.5879], ["O", 0.33, 0.8934, 0.8125], ["O", 0.9882, 0.0406, 0.8961], ["O", 0.4548, 0.1983, 0.6193], ["O", 0.4351, 0.7535, 0.671], ["Ti", 0.902, 0.82, 0.7392], ["O", 0.1295, 0.6289, 0.4619], ["O", 0.0509, 0.5737, 0.8598], ["O", 0.3452, 0.4807, 0.7521], ["O", 0.6938, 0.782, 0.904], ["O", 0.8628, 0.8801, 0.8535], ["O", 0.2993, 0.7153, 0.7382], ["O", 0.2515, 0.2452, 0.9307], ["O", 0.7751, 0.4568, 0.761], ["Ti", 0.2086, 0.7995, 0.7837], ["Ti", 0.6866, 0.3044, 0.7772], ["O", 0.5166, 0.3402, 0.7828], ["Ho", 0.4226, 0.6045, 0.609], ["O", 0.6839, 0.0098, 0.6755], ["Ti", 0.848, 0.9621, 0.9101], ["Ti", 0.5575, 0.8777, 0.692], ["O", 0.2145, 0.3535, 0.806], ["O", 0.6189, 0.1558, 0.7448], ["O", 0.2243, 0.9941, 0.9404], ["O", 0.7747, 0.2889, 0.4934], ["Ho", 0.5577, 0.156, 0.8777], ["O", 0.4578, 0.9671, 0.8802], ["Ti", 0.193, 0.4087, 0.7385], ["O", 0.5158, 0.8966, 0.747], ["O", 0.717, 0.5301, 0.6663], ["O", 0.9422, 0.8726, 0.6861], ["O", 0.7005, 0.7695, 0.6078], ["Ti", 0.9421, 0.3551, 0.7516], ["Ti", 0.7242, 0.6161, 0.7197], ["O", 0.6358, 0.1105, 0.9851], ["O", 0.0038, 0.209, 0.5637], ["Ti", 0.2615, 0.8115, 0.6853], ["O", 0.2249, 0.0825, 0.5679], ["O", 0.2285, 0.076, 0.8608], ["O", 0.0663, 0.5099, 0.7447], ["Ti", 0.618, 0.6204, 0.5252], ["O", 0.8864, 0.4705, 0.611], ["O", 0.799, 0.25, 0.6038], ["O", 0.4783, 0.0992, 0.8117], ["Ti", 0.1102, 0.4074, 0.8508], ["O", 0.3282, 0.4706, 0.965], ["O", 0.9424, 0.731, 0.9453], ["Ti", 0.7252, 0.7918, 0.8357], ["O", 0.6845, 0.7316, 0.4872], ["O", 0.7446, 0.0732, 0.8904], ["O", 0.7841, 0.5741, 0.5438], ["O", 0.4337, 0.4971, 0.6695], ["Ti", 0.1226, 0.1337, 0.9167], ["O", 0.3246, 0.4299, 0.5996], ["Ho", 0.0227, 0.5654, 0.6677], ["O", 0.4821, 0.9538, 0.4909], ["O", 0.2227, 0.9566, 0.6528], ["Ti", 0.791, 0.099, 0.7101], ["O", 0.5014, 0.5651, 0.8791], ["Ti", 0.507, 0.926, 0.809], ["Ti", 0.4009, 0.8557, 0.5287], ["Ti", 0.9127, 0.1343, 0.6102], ["O", 0.2528, 0.474, 0.8801], ["O", 0.6243, 0.1253, 0.46], ["O", 0.8803, 0.3653, 0.9846], ["Ti", 0.7646, 0.6078, 0.6024], ["O", 0.3806, 0.8718, 0.9855], ["O", 0.5246, 0.6986, 0.9584], ["Ti", 0.5058, 0.7131, 0.8984], ["O", 0.3755, 0.375, 0.4592], ["O", 0.1316, 0.6179, 0.9798], ["O", 0.995, 0.4521, 0.494], ["O", 0.435, 0.3138, 0.8672], ["Ti", 0.5425, 0.1595, 0.6674], ["O", 0.6736, 0.955, 0.816], ["Ti", 0.2978, 0.9227, 0.8767], ["O", 0.6947, 0.2537, 0.6777], ["Ti", 0.3224, 0.0542, 0.617], ["O", 0.0419, 0.0241, 0.4929], ["O", 0.0812, 0.2531, 0.8688], ["O", 0.1824, 0.6924, 0.6591], ["O", 0.8719, 0.8748, 0.4621], ["O", 0.8699, 0.9771, 0.6016], ["O", 0.1506, 0.818, 0.852], ["Ho", 0.9277, 0.598, 0.8009], ["O", 0.1897, 0.9065, 0.7339], ["Ho", 0.398, 0.4708, 0.8252], ["O", 0.0302, 0.7708, 0.776], ["O", 0.7075, 0.7781, 0.6939], ["Ho", 0.1413, 0.0898, 0.7053], ["O", 0.2643, 0.6417, 0.8156], ["O", 0.9326, 0.1267, 0.673], ["O", 0.9112, 0.7001, 0.626], ["Ti", 0.7927, 0.3745, 0.6529], ["O", 0.5488, 0.7722, 0.8362], ["O", 0.2816, 0.151, 0.7619], ["Ti", 0.1984, 0.6647, 0.8684], ["O", 0.3336, 0.7537, 0.8981], ["O", 0.2036, 0.2304, 0.4893], ["O", 0.1981, 0.4233, 0.6788], ["Ho", 0.8778, 0.3797, 0.5411], ["Ti", 0.8292, 0.8422, 0.6369], ["O", 0.0464, 0.0888, 0.7961], ["O", 0.7499, 0.5404, 0.9512], ["Ti", 0.42, 0.5962, 0.7174], ["Ti", 0.121, 0.1356, 0.5272], ["O", 0.3871, 0.9224, 0.5828], ["O", 0.8386, 0.9843, 0.7517], ["O", 0.566, 0.6094, 0.7435], ["O", 0.8388, 0.2182, 0.7572], ["O", 0.708, 0.2405, 0.8294], ["Ti", 0.8068, 0.6615, 0.9161], ["O", 0.0845, 0.2699, 0.7378], ["O", 0.272, 0.8023, 0.4946], ["O", 0.2342, 0.1913, 0.6506], ["O", 0.4724, 0.7083, 0.5438], ["O", 0.8062, 0.6289, 0.8574], ["Ti", 0.3611, 0.3567, 0.9211], ["Ti", 0.1762, 0.1661, 0.8129], ["O", 0.5527, 0.5097, 0.4894], ["O", 0.4345, 0.2506, 0.7003], ["O", 0.4992, 0.26, 0.9455], ["O", 0.8959, 0.646, 0.7184], ["O", 0.9697, 0.3965, 0.8097], ["O", 0.0373, 0.1864, 0.9642], ["Ti", 0.4553, 0.1949, 0.7617], ["Ti", 0.331, 0.3411, 0.647], ["O", 0.7773, 0.7332, 0.7797], ["O", 0.9184, 0.3903, 0.6895], ["O", 0.8194, 0.9501, 0.9692]]}, "definitions": "The barrier for holes is the channel's valence edge less the insulator's, and that for electrons is the insulator's conduction edge less the channel's. By our own rule, the glass's valence edge passes over one filled level for every 20 anions, which in oxides usually puts it 0.2 to 0.7 eV under the highest, and with nitrogen can put it further. Its conduction edge passes over up to as many empty levels that are spread over fewer than ten atoms.", "notes_on_the_results": {"why_null": "Most of this design's stacks have no gap, so charge can cross their interfaces and pin the line-up. The mean barriers are left null, as are those of each stack with no gap."}, "run_times": ["r²SCAN and HSE06 on the channel's crystal in our DFT code (8 atoms): 26 s on 16 vCPUs (Intel Xeon).", "melt, quench and vibrations of the glass with PET-MAD, 6 runs (116 atoms): 2,146 to 2,711 s each on 4 vCPUs (AMD EPYC).", "r²SCAN relaxation of the glass in our DFT code, 6 runs (116 atoms): 405 to 907 s each on 16 vCPUs (AMD EPYC, Intel Xeon).", "levels of the glass in our DFT code, once with HSE06 and twice with dielectric-dependent PBE0, 6 runs (116 atoms): 540 to 1,099 s each on 16 vCPUs (AMD EPYC, Intel Xeon).", "melt and quench of the insulator on the channel with PET-MAD, 10 runs (220 atoms): 567 to 1,197 s each on 16 vCPUs (AMD EPYC, Intel Xeon).", "r²SCAN relaxation of the stack in our DFT code, 10 runs (220 atoms): 163 to 429 s each on 16 vCPUs (AMD EPYC, Intel Xeon)."]}